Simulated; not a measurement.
{"formula": "Ni2Ge(BO3)2", "space_group": "R-3", "property": "refractive index and optical absorption", "method": {"name": "r²SCAN+U+rVV10 by independent particles, moved to HSE06's gap, without excitons, local fields, phonons or spin–orbit coupling", "program": "dft", "known_error": "We have no test on magnets, and in our tests on 54 other crystals with direct gaps over 1.2 eV, it missed the refractive index measured below the gap by 3% on average."}, "notes": ["In a magnet one shift for all transitions is crude, and those within an ion's own shell, which colour many such crystals, are missing.", "The onsets share the error of HSE06's gap. In our tests on 44 magnetic insulators of 3d metals, HSE06 missed the measured gap, mostly an edge of absorption, by 0.7 eV on average, and was usually too wide.", "Coordinates of k are in the reciprocal axes of the conventional cell.", "The remaining notes are on the crystal's structure and ground state.", "In our tests on oxides of divalent Mn or Ni, the gap in r²SCAN with a U was mostly too narrow, by up to 1.8 eV.", "r²SCAN+U+rVV10 can choose the wrong magnetic order, or give one to a crystal that really has none."], "caution": "The crystal's structure or ground state is in some doubt; see the notes after the results.", "structure": {"cell": {"a": 4.733, "c": 17.19}, "sites": [["Ni", "6c", 0, 0, 0.1744], ["Ge", "3a", 0, 0, 0], ["B", "6c", 0, 0, 0.4272], ["O", "18f", 0.0104, 0.2978, 0.5714]], "relaxed_in": "r²SCAN+U+rVV10 (U = 2.4 eV on Ni)", "starting_structure": "a calculated one from the Alexandria database"}, "values": {"refractive_index_at_long_wavelengths": 2.02, "electronic_permittivity": 4.09, "refractive_index_at_589_nm": 2.08, "refractive_index_at_589_nm_by_polarisation": {"across c": 2.08, "along c": 2.06}, "birefringence_at_long_wavelengths": 0.015, "birefringence_at_589_nm": 0.021, "abbe_number": 25, "onset_of_direct_absorption_at_1_per_μm_eV": 4.03, "onset_above_band_gap_eV": 0.04, "onset_of_direct_absorption_at_10_per_μm_eV": 4.15, "direct_absorption_at_589_nm_per_μm": 0, "efficiency_of_an_ideal_solar_cell_0.5_μm_thick_by_direct_absorption_percent": 0.0}, "ground_state": {"method": "r²SCAN+U+rVV10", "program": "dft", "energy_above_hull_meV_per_atom": 237, "magnetic_order": "antiferromagnetic"}, "notes_on_the_results": {"notes": ["Every transition is moved up by 1.03 eV, which makes the least direct gap 4.03 eV, as in HSE06. The band gap in HSE06 is 3.99 eV, and without phonons nothing is absorbed between the two.", "The transition across r²SCAN+U+rVV10's least direct gap, at a point near k = (0.27, 0.37, 0.86), is weak: its Kane energy 2|p|²/m is 0.10 eV, as a mean over polarisations (0.14 across c and 0.01 along c). The first transition at that point whose mean Kane energy is 1 eV or more lies 1.21 eV higher.", "Up to 11 eV, the mean ε₂, smoothed, has peaks of 1.3 at 4.2 eV, 4.6 at 5.6 eV, 5.8 at 7.6 eV and 5.0 at 8.3 eV.", "The remaining notes are on the crystal's structure and ground state.", "The crystal's relaxation began in space group P-3 with 11 atoms in the primitive cell, and didn't keep that symmetry.", "The lowest calculated mixture of competing phases rests on the fitted energy of Ni, with which that metal's compounds are usually off by 0.1 eV for each of its atoms, and seldom by over 0.3. Alloys and other metal-rich compounds of Ni are left out in r²SCAN+U+rVV10, and one of them might lower the mixture."]}, "run_times": {"this_property": ["HSE06 single point with band energies (11 atoms, 80 k-points, bands at 13 k-points, spin-polarised): 59 s on 16 vCPUs (AMD EPYC).", "r²SCAN+U+rVV10 single point with independent-particle optics, 2 runs (11 atoms, 360 k-points, spin-polarised): 73 s (1 k-point for the optics, 27 empty bands) and 6.5 min (38 empty bands) on 16 vCPUs (AMD EPYC).", "Together these used 2.3 vCPU-hours."]}}